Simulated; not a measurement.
{"formula": "Rb3NaPa2Te6", "space_group": "C2/m", "property": "electric field gradients and quadrupole couplings", "method": {"name": "r²SCAN+rVV10", "program": "dft", "known_error": "In our tests on 74 crystals, none a known magnet or with a U, 83 quadrupole couplings lay typically 10% from the measured ones, but small ones can be far off, and in four salts with nearly degenerate d orbitals Fe's Mössbauer splittings were mostly 1.6 to 3 times too large."}, "notes": ["The gradients are for atoms at rest. Vzz is the tensor's principal value of largest size. A coupling is the size of eQVzz/h, for the isotope's tabulated quadrupole moment Q (Stone, IAEA, INDC(NDS)-0833, 2021). A site's number counts its element's sites in the structure's order.", "Spin–orbit coupling is left out, which can move the gradients at and beside Pa and Te. In our tests it moved some heavy elements' by next to nothing, and Bi's in Bi₂Se₃ by over half.", "The gradients are those of the magnetic state, whose order, uneven filling of the orbitals or slight distortion can give a site a gradient or an asymmetry that the structure's symmetry forbids. Where it makes a site's atoms differ, the largest is given. An NQR line leaves out the hyperfine field of that order, which would split it.", "The remaining notes are on the crystal's structure and ground state.", "Few compounds of Pa have been made, so a missing competing phase is likelier than usual.", "A partly filled 5f shell has several states in r²SCAN, and a calculation can end in one that is up to 0.1 eV per atom above the lowest, with another gap and another ranking of the magnetic orders.", "With moments on an open 5f shell, the gap in r²SCAN+rVV10 was typically one to two thirds of HSE06's in our tests, both without spin–orbit coupling, which may narrow them.", "With spin–orbit coupling a gap in r²SCAN+rVV10 is usually too narrow, so it needn't be nearer the real one than the gap without.", "r²SCAN+rVV10 can choose the wrong magnetic order, or give one to a crystal that really has none."], "caution": "The crystal's structure or ground state is in some doubt; see the notes after the results.", "structure": {"cell": {"a": 7.978, "b": 13.813, "c": 8.782, "beta": 107.51}, "sites": [["Rb", "2a", 0, 0, 0], ["Rb", "4g", 0, 0.3415, 0], ["Na", "2d", 0, 0.5, 0.5], ["Pa", "4h", 0, 0.1676, 0.5], ["Te", "4i", 0.2173, 0, 0.7013], ["Te", "8j", 0.2445, 0.3243, 0.706]], "relaxed_in": "r²SCAN+rVV10", "starting_structure": "a calculated one from the Alexandria database"}, "values": {"sites": {"Rb1": {"Vzz_1e21_V_per_m2": -3.9, "asymmetry": 0.04, "isotope": "87Rb", "quadrupole_coupling_size_MHz": 12.6, "highest_NQR_line_MHz": 6.29}, "Rb2": {"Vzz_1e21_V_per_m2": -3.35, "asymmetry": 0.12, "isotope": "87Rb", "quadrupole_coupling_size_MHz": 10.8, "highest_NQR_line_MHz": 5.42}, "Na": {"Vzz_1e21_V_per_m2": 0.164, "asymmetry": 0.43, "Vzz_axis": "at 68° to its shortest bond (to Te)", "isotope": "23Na", "quadrupole_coupling_size_MHz": 0.412, "highest_NQR_line_MHz": 0.212}, "Pa": {"Vzz_1e21_V_per_m2": null}, "Te1": {"Vzz_1e21_V_per_m2": -1.41, "asymmetry": 0.15}, "Te2": {"Vzz_1e21_V_per_m2": -1.14, "asymmetry": 0.18}}}, "ground_state": {"method": "r²SCAN+rVV10", "program": "dft", "energy_above_hull_meV_per_atom": 0, "magnetic_order": "antiferromagnetic"}, "notes_on_the_results": {"notes": ["In 10²¹ V/m², Vzz comes out as +1.66 (asymmetry 0.34) at Pa. That isn't given as a value, since the f shell may be partly filled, and this calculation can't be relied on for which of its orbitals are filled.", "The remaining notes are on the crystal's structure and ground state.", "The ground state's moments on protactinium are the spins alone, without the orbital moments that spin–orbit coupling brings. The real moments on protactinium, and their order, may be quite different, or they may vanish."]}, "run_times": {"this_property": ["r²SCAN+rVV10 single point with electric field gradients (12 atoms, 100 k-points, spin-polarised): 3.0 min on 16 vCPUs (Intel Xeon)."]}}